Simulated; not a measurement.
{"capacitor": "A film of polar (Pca2₁) Hf₀.₅Zr₀.₅O₂ (001), 8 cation planes thick, at the polar bulk's lattice, between Ta(110) electrodes", "model": "It's a periodic stack at 0 K, which starts as one domain with abrupt, coherent interfaces, though the search may move their outermost anions. One slab of the electrode joins the film's top to the next image's bottom, which shorts the capacitor. The cell's area is 79.2 Å², each plane has 6 of the film's cations, and the electrodes are strained onto it. The alloy is one ordered arrangement, with the same composition in every layer, so its gap can differ from a random alloy's. Unless a change is named, the film starts stoichiometric, with each face ending in half of a plane of O, one for each outermost cation. Polarisation is counted from the cubic fluorite's, with every O kept between its two planes of cations.", "method": "Plane-wave PAW DFT in VASP 6.6.1 at 520 eV, with 2 irreducible k-points, Gaussian smearing of 0.15 eV and no spin. For each face the learned potential PET-MAD proposed structures, from a basin-hopping search of the registry and the outermost atoms' places, at one orientation of the electrode. Where it found several low ones, they were ranked by three DFT steps each, in a film of 6 cation planes whose middle was held as in the bulk. The whole stack's atoms and its third cell vector were then relaxed in r²SCAN+rVV10, with PET-MAD proposing the steps. Every other method is a single point on that structure. A barrier is the distance from the Fermi level to the film's band edge, extrapolated to its outermost cations along the straight line of the electrostatic potential at its middle's atoms, whose slope is the field. In a polar (001) fluorite that line is fitted with a tail from each face, which falls to 31% a plane, so its field is the one that the middle would have without the faces' distortions. r²SCAN+rVV10's edges are those of a crystal that repeats the film's middle, on a Γ-centred mesh and without spin–orbit coupling. Each other method's edges are those, moved by its difference from r²SCAN+rVV10 in the bulk. r²SCAN+rVV10, PBEsol, LDA and RPBE, whose gaps are too small, are each self-consistent in the whole stack, as is TASK, whose gap is wider. The values with HSE06's edges keep r²SCAN+rVV10's potential and Fermi level in the stack. The polarisation is the Berry phase of the crystal that repeats the middle, and the displacement field adds the electrons' response to the film's field, by PBEsol's optical permittivity. A layer's offset is null where it lacks a fifth or more of the bulk's anions. A contact is a pair within 1.2 times the sum of its covalent radii, and isn't a bond where anions lie between two metals.", "known_errors": "These ideal interfaces miss our marks against measured ones, which are rough, oxidised and full of defects. Our 52 barriers with HSE06's edges are a mean of 0.6 eV (28%) off, counting three that we couldn't calculate as wholly wrong, and their changes between electrodes 0.47 eV (94%), with 71% of signs right. In GaN the Fermi level always came out too near the valence band, by up to 1.2 eV. In our own tests, HSE06 in the whole stack differed from its edges alone by a mean of 0.15 eV, and by up to 0.7 (25%). An electrode twice as thick moved two stacks' barriers by up to 0.07 eV (3%), and Quantum ESPRESSO matched VASP's PBEsol barriers to a mean of 0.01 eV (under 1%). The barriers' changes on switching also miss our mark. Eight are a mean of 0.7 eV (130%) from measured ones, which is worse than guessing no change. SrRuO₃'s screening length on BaTiO₃ is 2.1 and 3.4 times two measured ones. An electrode twice as thick moved two stacks' changes by 0.05 eV (14 and 10%). Faces of nearly the same energy can have very different barriers, and the search can miss a lower one. Between HfO₂, Hf₀.₅Zr₀.₅O₂ and ZrO₂ on one electrode, beyond the usual shift between those films, 30% of the barriers differed by over 0.25 eV (14% of their mean), and the worst by 2.5 eV, which can reverse the change on switching. So such a difference may come from the face that was found, and not from the film or electrode.", "numerical_checks": "The relaxation took 5 DFT points, and left a largest force of 0.024 eV/Å. With the faces' tails fitted, r²SCAN+rVV10's voltage across the film, as the top's barrier less the bottom's, is 0.59 V, where a plain line gives 0.37. A single point with spin ended with no moment over 0.05 µB. A finer k-mesh moves PBEsol's barriers by up to 0.011 eV (0.3% of its gap), and the voltage across the film from 0.528 to 0.528 V (by 0%).", "the_film's_bulk": {"lattice": "stress-free", "atoms_in_its_cell": 12, "that_cell's_r²SCAN+rVV10_edges_A": [5.245, 5.035, 5.057], "angles_deg": [90.0, 90.0, 90.0], "gaps_eV": {"r²SCAN+rVV10": 4.59, "PBEsol": 4.03, "LDA": 3.97, "RPBE": 4.14, "TASK": 5.33, "HSE06": 5.75}, "the_polar_phase's_r²SCAN+rVV10_polarisation_across_the_film_uC_per_cm2": 54.7, "its_PBEsol_optical_permittivity": 5.22}, "the_electrodes": {"crystal": "bcc Ta", "face": "Ta(110)", "r²SCAN+rVV10_bulk_a_b_c_A": [3.295, 3.295, 3.295], "principal_strains_to_fit_the_film_percent": [-2.2, -4.0], "atomic_planes": 5, "atoms_in_its_first_plane": {"Ta": 11}}, "on_switching": {"about": "The downward state is the upward one inverted. Each polarity has its own lowest interfaces, so these include any change in their bonding or registry, which a real electrode may not follow. The effective screening length is ε₀ times the barrier's change over the displacement field's, and is negative where that bonding outweighs the imperfect screening.", "either_electrode": {"electron_barrier_with_the_polarisation_pointing_away_less_towards_it_eV": {"r²SCAN+rVV10": -0.59, "PBEsol": -0.53, "LDA": -0.54, "RPBE": -0.57, "TASK": -0.63, "the_methods_agree_in_sign": "yes", "PBEsol_on_a_finer_k-mesh": -0.53}, "r²SCAN+rVV10_effective_screening_length_A": -0.043}}, "polarised_upwards": {"outcome": "It stays polar, with 108% of the bulk's polarisation across its middle.", "between_the_outermost_cation_planes_A": 17.59, "barriers_at_the_bottom_and_top_eV": {"HSE06's edges on r²SCAN+rVV10's line-up": {"for_electrons": [1.56, 2.14], "for_holes": [4.22, 3.64]}, "r²SCAN+rVV10": {"for_electrons": [1.13, 1.72], "for_holes": [3.49, 2.9]}, "PBEsol": {"for_electrons": [0.94, 1.47], "for_holes": [3.11, 2.58]}, "LDA": {"for_electrons": [0.88, 1.43], "for_holes": [3.12, 2.57]}, "RPBE": {"for_electrons": [0.98, 1.54], "for_holes": [3.19, 2.62]}, "TASK": {"for_electrons": [1.4, 2.03], "for_holes": [3.95, 3.32]}, "PBEsol_on_a_finer_k-mesh": {"for_electrons": [0.95, 1.48], "for_holes": [3.1, 2.57]}}, "upward_field_in_the_film_MV_per_cm": {"r²SCAN+rVV10": 3.3, "PBEsol": 3.0, "LDA": 3.1, "RPBE": 3.2, "TASK": 3.6}, "r²SCAN+rVV10_in_the_middle": {"upward_polarisation_of_its_structure_at_no_field_uC_per_cm2": 59.2, "upward_displacement_field_uC_per_cm2": 60.7, "strain_across_the_film_percent": -0.2}, "r²SCAN+rVV10_cation_planes_from_the_bottom": {"height_A": [0.0, 2.5, 5.03, 7.55, 10.08, 12.6, 15.11, 17.59], "cations'_offset_above_their_layer's_anions_A": [null, 0.3, 0.31, 0.31, 0.31, 0.32, 0.32, null], "that_offset_in_the_bulk_A": [0.29, 0.29, 0.29, 0.29, 0.29, 0.29, 0.29, 0.29], "states_at_the_Fermi_level_per_eV_and_cation": [0.14, 0.0085, 0.00053, 5e-05, 8.2e-05, 0.0011, 0.013, 0.21], "cations'_mean_Bader_charge_e": [2.38, 2.67, 2.67, 2.67, 2.67, 2.67, 2.66, 2.22]}, "r²SCAN+rVV10_interfaces": {"bottom": {"outermost_cations_to_the_electrode's_first_plane_A": 2.87, "that_plane's_buckling_A": 0.22, "outermost_non-metals'_heights_beyond_those_cations_A": {"O": [1.36, 1.38, 1.4, 1.42, 1.57, 1.63]}, "contacts_from_the_film_to_the_electrode": [{"pair": "O–Ta", "per_nm2": 22.7, "shortest_and_mean_A": [2.1, 2.22]}, {"pair": "Hf–Ta", "per_nm2": 17.7, "shortest_and_mean_A": [2.93, 3.65]}, {"pair": "Zr–Ta", "per_nm2": 12.6, "shortest_and_mean_A": [3.11, 3.41]}], "Bader_charge_of_the_electrode's_nearer_half_e_per_nm2": 4.86, "outermost_non-metals'_mean_Bader_charges_e": {"O": -1.36}, "search": "PET-MAD relaxed 192 structures, and DFT tried 4. In J/m² over the chosen one they had 0.02, 0.00, 0.09, 0.00 in r²SCAN+rVV10, roughly, and -0.00, 0.00, 0.01, 0.02 on PET-MAD."}, "top": {"outermost_cations_to_the_electrode's_first_plane_A": 2.64, "that_plane's_buckling_A": 0.64, "outermost_non-metals'_heights_beyond_those_cations_A": {"O": [0.25, 0.31, 0.43, 0.44, 0.56, 1.09]}, "contacts_from_the_film_to_the_electrode": [{"pair": "O–Ta", "per_nm2": 8.8, "shortest_and_mean_A": [2.01, 2.08]}, {"pair": "Zr–Ta", "per_nm2": 17.7, "shortest_and_mean_A": [2.92, 3.42]}, {"pair": "Hf–Ta", "per_nm2": 18.9, "shortest_and_mean_A": [2.96, 3.51]}], "Bader_charge_of_the_electrode's_nearer_half_e_per_nm2": 0.84, "outermost_non-metals'_mean_Bader_charges_e": {"O": -1.33}, "search": "PET-MAD relaxed 192 structures, and DFT tried 4. In J/m² over the chosen one they had 0.00, 0.05, 0.07, 0.02 in r²SCAN+rVV10, roughly, and 0.00, 0.05, 0.05, 0.06 on PET-MAD."}}, "r²SCAN+rVV10_structure": {"formula": "O96Hf24Zr24Ta55", "cell_A": [[5.245, 0.0, 0.0], [0.005, 15.105, 0.0], [0.464, 0.496, 32.743]], "only_these_atoms_are_printed": "those from 0.7 Å inside the outermost cations' planes to 3.7 Å outside", "atoms_x_y_z_A": "Ta 1.71 1.77 -2.95; Ta 4.47 0.37 -2.94; Ta 0.17 9.95 -2.91; Ta 4.24 3.21 -2.90; Ta 2.52 11.35 -2.89; Ta 3.08 8.65 -2.86; Ta 3.68 6.00 -2.86; Ta 1.41 4.61 -2.85; Ta 0.75 7.24 -2.84; Ta 2.05 14.04 -2.83; Ta 4.90 12.64 -2.74; O 3.44 1.74 -1.63; O 0.95 0.37 -1.57; O 1.32 8.87 -1.42; O 0.74 3.22 -1.40; O 3.30 4.36 -1.38; O 3.81 14.11 -1.36; Hf 5.04 4.99 -0.10; Zr 2.55 12.67 -0.02; Zr 2.43 2.63 0.00; Zr 2.45 7.60 0.00; Hf 5.16 10.05 0.00; Hf 5.07 15.10 0.11; O 3.45 11.00 0.65; O 0.73 6.64 0.66; Hf 0.14 2.62 17.55; Hf 0.20 7.65 17.55; Zr 2.74 10.03 17.58; Zr 2.75 0.07 17.61; Hf 0.07 12.62 17.61; Zr 2.77 4.80 17.66; O 2.14 2.05 17.84; O 4.76 0.73 17.90; O 0.77 10.75 18.02; O 3.37 11.91 18.04; O 4.17 6.22 18.15; O 1.54 6.35 18.68; Ta 2.15 2.27 19.92; Ta 4.94 0.72 19.95; Ta 0.74 10.47 20.02; Ta 3.17 11.98 20.04; Ta 4.05 6.37 20.18; Ta 1.25 7.75 20.31; Ta 1.63 4.97 20.35; Ta 4.55 3.52 20.35; Ta 3.58 9.17 20.42; Ta 2.53 14.70 20.52; Ta 0.34 13.16 20.56"}}, "run_times": ["r²SCAN+rVV10 relaxation of the film's bulk crystal in VASP (12 atoms): 974 s on 32 vCPUs (AMD EPYC).", "r²SCAN+rVV10, PBEsol, LDA, RPBE, TASK band edges of the film's bulk crystal in VASP (12 atoms): 110 s on 32 vCPUs (AMD EPYC).", "HSE06 band edges of the film's bulk crystal in VASP (12 atoms): 2,856 s on 32 vCPUs (AMD EPYC).", "r²SCAN+rVV10 Berry phases and PBEsol optical permittivity of the film's bulk crystal in VASP (12 atoms): 1,084 s on 32 vCPUs (AMD EPYC).", "r²SCAN+rVV10 relaxation of an electrode's bulk crystal in VASP (2 atoms): 173 s on 16 vCPUs (AMD EPYC).", "search for an interface's structure with the learned potential PET-MAD, 2 runs (127 atoms): 777 to 1,063 s each on 32 vCPUs (AMD EPYC).", "first relaxation of a capacitor with the learned potential PET-MAD, 8 runs (163 to 199 atoms): 15 to 29 s each on 8 vCPUs (AMD EPYC, Intel Xeon).", "r²SCAN+rVV10 relaxation of a capacitor in VASP, with steps from PET-MAD, 8 runs (163 to 199 atoms): 2,049 to 6,761 s each on 32 vCPUs (AMD EPYC, Intel Xeon).", "r²SCAN+rVV10 single point of a capacitor in VASP, with Bader charges by critic2 (199 atoms): 2,012 s on 32 vCPUs (Intel Xeon).", "PBEsol, LDA, RPBE single points of a capacitor in VASP (199 atoms): 1,598 s on 32 vCPUs (Intel Xeon).", "PBEsol single point of a capacitor in VASP (199 atoms): 3,474 s on 32 vCPUs (AMD EPYC).", "r²SCAN+rVV10 single point of a capacitor with spin in VASP (199 atoms): 4,212 s on 32 vCPUs (Intel Xeon).", "TASK single point of a capacitor in VASP (199 atoms): 1,409 s on 32 vCPUs (AMD EPYC).", "r²SCAN+rVV10 band edges and Berry phase of a crystal that repeats the film's middle in VASP (12 atoms): 88 s on 32 vCPUs (AMD EPYC)."]}